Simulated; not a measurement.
{"formula": "Cu2PdAsSe4", "space_group": "I-4", "property": "plasma frequency and Fermi velocity", "method": {"name": "r²SCAN", "program": "The DFT code and BoltzTraP2 26.3.1", "known_error": "In our tests on 28 metals, its plasma frequencies missed the measured ones by 13% in the median and were mostly too high, most of all in the magnets Fe and FeSn, at 1.7 and 2.6 times the measured."}, "notes": ["BoltzTraP2 interpolated the bands from 456 irreducible k-points. The sums over the Fermi surface are at 300 K, without spin–orbit coupling. The plasma frequency is Drude's, unscreened. All electrons are taken to have one mean free path λ, which isn't calculated. Correlations that make electrons heavier are left out."], "structure": {"cell": {"a": 5.522, "c": 11.59}, "sites": [["Cu", "2a", 0, 0, 0], ["Cu", "2c", 0, 0.5, 0.25], ["Pd", "2b", 0, 0, 0.5], ["As", "2d", 0, 0.5, 0.75], ["Se", "8g", 0.2372, 0.2519, 0.1238]], "relaxed_in": "r²SCAN", "starting_structure": "a calculated one from the Alexandria database"}, "values": {"plasma_frequency_eV": 2.93, "rms_fermi_velocity_1e5_m_per_s": 3.51, "resistivity_times_mean_free_path_1e-16_ohm_m2": 22.2, "lowest_plasma_frequency_eV": 2.88, "highest_plasma_frequency_eV": 3.03, "resistivity_times_mean_free_path_along_best_axis_1e-16_ohm_m2": 21.3, "resistivity_times_mean_free_path_along_worst_axis_1e-16_ohm_m2": 22.7}, "ground_state": {"method": "r²SCAN", "program": "dft", "energy_above_hull_meV_per_atom": 123, "magnetic_order": "none"}, "notes_on_the_results": {"notes": ["The plasma frequency is 2.88 eV in the ab plane and 3.03 along c, with a root mean square of 2.93. On their own k-mesh, these sums have 0.59 states per eV and atom at the Fermi level.", "The resistivity times λ is 22.7 × 10⁻¹⁶ Ω m² in the ab plane and 21.3 along c, with a harmonic mean of 22.2."]}, "run_times": {"this_property": ["r²SCAN single point with band energies (8 atoms, 245 k-points, bands at 67 k-points): 43 s on 4 vCPUs (Intel Xeon).", "r²SCAN single point with band energies, 4 runs (8 atoms, 245 k-points): from 21 s (bands at 168 k-points) to 27 s (bands at 320 k-points) on 16 vCPUs, summing to 91 s.", "BoltzTraP2, band interpolation and Boltzmann transport, 3 runs (8 atoms, 4 bands): from 2 s (67 irreducible k-points) to 3 s (456 irreducible k-points) on 4 vCPUs (Intel Xeon), summing to 8 s.", "Together these used 28 vCPU-minutes."]}}